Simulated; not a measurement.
{"series": "Selective deposition: a molecule's loss from a layer of CF₃COOH [trifluoroacetic acid] on each surface, by H₂ [hydrogen]", "what_changes": "the surface", "about": "These values are gathered from the members' own records, and the series may have further members that aren't given here. A pair of members is compared in the methods that have both. The methods disagree on it if two put it in opposite orders, each by more than any stated margin, and it's otherwise too close to tell if one is within that margin. Signs are counted likewise. A percentage is null where the mean size is within the margin. Agreement between methods doesn't show that they're right.", "quantities": [{"quantity": "the energy of the fastest reaction's top, from the reactants, in eV", "methods_and_checks": ["Each member is the first loss from one small, full layer, of a molecule from its better-held half (or of the nearest pairs, for a disulfide). A molecule's going back as it came is left out of the losses by heat. Which sorts were searched depends on what lies near those molecules, such as a proton of the face's, so a difference between members may be their packings' doing. A lower path, or another reaction altogether, may exist. Plane-wave PAW DFT on slabs in the DFT code. Learned potentials proposed the structures, r²SCAN+rVV10 converged them, and any other method is a single point on those. Energies have no zero-point terms. The fastest of the searched reactions is taken for each member, by transition-state theory at 250 °C and 10 Pa, so its sort can change along the series. No rate can exceed the gas's collisions with a site. A star marks what is bound to the surface, and an amorphous face is one small patch, whose sites may not be typical. A product can fall back until its by-product leaves, or until a further step uses it up, which is assumed to take a second. An H atom that splits off an arriving molecule on a metal is assumed not to return. This method's transition states missed our check against measurements: r²SCAN+rVV10 put 18 of 19, mostly of small molecules on silicon and metals, lower against the gas than experiments do, and was off by 0.38 eV on average (76% of their mean size, or 3.7 decades in a rate at 250 °C), and rev-vdW-DF2 by 0.30 eV (59%). A second check judged r²SCAN+rVV10's mean errors by pass marks that we fixed beforehand. Its measurements are mostly of small molecules, and its desorptions mostly of weakly bound ones, near 200 K. The 55 free-energy barriers to desorption from metals were 22% off, mostly too high, which passes, but is no better than guessing one value for all (rev-vdW-DF2 was 30% off, mostly too low, and misses). Without Au and Ag r²SCAN+rVV10's error is 32%, which would miss. The 31 on bare oxides and graphite were 18% off, which passes (rev-vdW-DF2 was 29% off, and misses). The 20 prefactors of desorption were 1.5 decades off, mostly too high, which only just passes, but is no better than guessing one value for all. The 16 free-energy barriers to a first reaction on metals were 26% off, mostly too low, which misses (rev-vdW-DF2 was 26% off, mostly too low, and misses). The 14 free-energy barriers to a layer's decomposition on metals were 51% off, mostly too high, which misses, and is no better than guessing one value for all (rev-vdW-DF2 was 50% off, and misses). The worst was four times too high, in a perfect layer that left its fragments no free site, and 3 more layers gave no value. The 10 chances that a precursor reacts at a collision were 4.2 decades off, too high in 8, which misses, and is no better than guessing one value for all (rev-vdW-DF2 was 4.0 decades off, too high in 8, and misses). About half of those references are our estimates from the dose that saturates a face, whereas the calculation is for its best site. The 12 chances that H₂ or CH₄ reacts at a collision with a metal were 1.6 decades off, too high in 12, which passes (rev-vdW-DF2 was 1.0 decades off, too high in 10, and passes). The 43 full layers' densities were 27% off, which misses. On metals the outcome was right for 42 of 43 molecules that react on heating, and 18 of 27 that leave whole, which misses. Another 5 of its slowest cases hadn't ended. No rate was checked for a precursor of Mo, Ru or Hf, on a native oxide, or for any precursor on a layer. These are calculated steps on ideal slabs, and no forecast of whether or where a film grows, even where the methods agree. A rule that we built on such steps called 22 of 50 published cases of selective deposition rightly (44%), where always saying “no selectivity” gets 25."], "members": [{"member": "amorphous Al₂O₃ with 7.2 OH per nm²", "note": "C₂F₃O₂* + H₂ → CF₃COOH + H*. In r²SCAN+rVV10 its products lie 0.37 eV above that top, which can matter more to its rate. The layer is crowded, in that its weakest molecule gains 0.7 eV less than a lone one in r²SCAN+rVV10. Any one molecule's loss can relieve that, so a fast loss may only thin the layer.", "rev-vdW-DF2": 1.84, "optB88-vdW": 1.84, "HSE06-D3(BJ)": 1.83, "ωB97M-V": 1.87}, {"member": "amorphous SiO₂ with 4.1 OH per nm²", "note": "C₂F₃O₂* + H₂ → CF₃COOH + H*. The layer is crowded, in that its weakest molecule gains 0.3 eV less than a lone one in r²SCAN+rVV10. Any one molecule's loss can relieve that, so a fast loss may only thin the layer.", "r²SCAN+rVV10": 1.77, "rev-vdW-DF2": 1.7, "HSE06-D3(BJ)": 1.76, "ωB97M-V": 1.98}, {"member": "amorphous Si₃N₄ with 4.3 NH₂ and 4.3 NH per nm²", "note": "C₂F₃O₂* + H₂ → CF₃COOH + H*. The layer is crowded, in that its weakest molecule gains 0.5 eV less than a lone one in r²SCAN+rVV10. Any one molecule's loss can relieve that, so a fast loss may only thin the layer.", "r²SCAN+rVV10": 1.89, "optB88-vdW": 1.85, "HSE06-D3(BJ)": 1.88, "ωB97M-V": 2.1}, {"member": "bare TiN(100)", "note": "C₂F₃O₂* + H₂ → CF₃COOH + H*. A stretch of its way has no located saddle, and a higher one may lie there. In r²SCAN+rVV10 its products lie 1.49 eV above that top, which can matter more to its rate. Its cell is the wider one. The layer is crowded, in that its weakest molecule gains 0.4 eV less than a lone one in r²SCAN+rVV10. Any one molecule's loss can relieve that, so a fast loss may only thin the layer.", "r²SCAN+rVV10": 1.54, "rev-vdW-DF2": 1.59, "optB88-vdW": 1.6}, {"member": "bare W(110)", "note": "C₂F₃O* + H₂ → C₂HF₃O + H*. In r²SCAN+rVV10 its products lie 1.91 eV above that top, which can matter more to its rate. Its cell is the wider one. The layer is crowded, in that its weakest molecule gains 0.9 eV less than a lone one in r²SCAN+rVV10. Any one molecule's loss can relieve that, so a fast loss may only thin the layer. ", "r²SCAN+rVV10": -0.1, "rev-vdW-DF2": 0.04, "optB88-vdW": 0.11}, {"member": "methylated amorphous SiO₂ (a model of SiOCH), with 2.8 Si–CH₃ and 1.4 OH per nm²", "note": "C₂F₃O₂* + H₂ → CF₃COOH + H*.", "r²SCAN+rVV10": 1.73, "rev-vdW-DF2": 1.67, "optB88-vdW": 1.73, "HSE06-D3(BJ)": 1.74, "ωB97M-V": 1.93}]}, {"quantity": "the fastest reaction's barrier from the bound molecule, in eV", "methods_and_checks": ["Each member is the first loss from one small, full layer, of a molecule from its better-held half (or of the nearest pairs, for a disulfide). A molecule's going back as it came is left out of the losses by heat. Which sorts were searched depends on what lies near those molecules, such as a proton of the face's, so a difference between members may be their packings' doing. A lower path, or another reaction altogether, may exist. Plane-wave PAW DFT on slabs in the DFT code. Learned potentials proposed the structures, r²SCAN+rVV10 converged them, and any other method is a single point on those. Energies have no zero-point terms. The fastest of the searched reactions is taken for each member, by transition-state theory at 250 °C and 10 Pa, so its sort can change along the series. No rate can exceed the gas's collisions with a site. A star marks what is bound to the surface, and an amorphous face is one small patch, whose sites may not be typical. A product can fall back until its by-product leaves, or until a further step uses it up, which is assumed to take a second. An H atom that splits off an arriving molecule on a metal is assumed not to return. This method's transition states missed our check against measurements: r²SCAN+rVV10 put 18 of 19, mostly of small molecules on silicon and metals, lower against the gas than experiments do, and was off by 0.38 eV on average (76% of their mean size, or 3.7 decades in a rate at 250 °C), and rev-vdW-DF2 by 0.30 eV (59%). A second check judged r²SCAN+rVV10's mean errors by pass marks that we fixed beforehand. Its measurements are mostly of small molecules, and its desorptions mostly of weakly bound ones, near 200 K. The 55 free-energy barriers to desorption from metals were 22% off, mostly too high, which passes, but is no better than guessing one value for all (rev-vdW-DF2 was 30% off, mostly too low, and misses). Without Au and Ag r²SCAN+rVV10's error is 32%, which would miss. The 31 on bare oxides and graphite were 18% off, which passes (rev-vdW-DF2 was 29% off, and misses). The 20 prefactors of desorption were 1.5 decades off, mostly too high, which only just passes, but is no better than guessing one value for all. The 16 free-energy barriers to a first reaction on metals were 26% off, mostly too low, which misses (rev-vdW-DF2 was 26% off, mostly too low, and misses). The 14 free-energy barriers to a layer's decomposition on metals were 51% off, mostly too high, which misses, and is no better than guessing one value for all (rev-vdW-DF2 was 50% off, and misses). The worst was four times too high, in a perfect layer that left its fragments no free site, and 3 more layers gave no value. The 10 chances that a precursor reacts at a collision were 4.2 decades off, too high in 8, which misses, and is no better than guessing one value for all (rev-vdW-DF2 was 4.0 decades off, too high in 8, and misses). About half of those references are our estimates from the dose that saturates a face, whereas the calculation is for its best site. The 12 chances that H₂ or CH₄ reacts at a collision with a metal were 1.6 decades off, too high in 12, which passes (rev-vdW-DF2 was 1.0 decades off, too high in 10, and passes). The 43 full layers' densities were 27% off, which misses. On metals the outcome was right for 42 of 43 molecules that react on heating, and 18 of 27 that leave whole, which misses. Another 5 of its slowest cases hadn't ended. No rate was checked for a precursor of Mo, Ru or Hf, on a native oxide, or for any precursor on a layer. These are calculated steps on ideal slabs, and no forecast of whether or where a film grows, even where the methods agree. A rule that we built on such steps called 22 of 50 published cases of selective deposition rightly (44%), where always saying “no selectivity” gets 25."], "members": [{"member": "amorphous Al₂O₃ with 7.2 OH per nm²", "note": "C₂F₃O₂* + H₂ → CF₃COOH + H*. In r²SCAN+rVV10 its products lie 0.37 eV above that top, which can matter more to its rate. The layer is crowded, in that its weakest molecule gains 0.7 eV less than a lone one in r²SCAN+rVV10. Any one molecule's loss can relieve that, so a fast loss may only thin the layer.", "rev-vdW-DF2": 1.96, "optB88-vdW": 1.99, "HSE06-D3(BJ)": 1.97, "ωB97M-V": 2.04}, {"member": "amorphous SiO₂ with 4.1 OH per nm²", "note": "C₂F₃O₂* + H₂ → CF₃COOH + H*. The layer is crowded, in that its weakest molecule gains 0.3 eV less than a lone one in r²SCAN+rVV10. Any one molecule's loss can relieve that, so a fast loss may only thin the layer.", "r²SCAN+rVV10": 1.86, "rev-vdW-DF2": 1.81, "optB88-vdW": 1.97, "HSE06-D3(BJ)": 1.87, "ωB97M-V": 2.1}, {"member": "amorphous Si₃N₄ with 4.3 NH₂ and 4.3 NH per nm²", "note": "C₂F₃O₂* + H₂ → CF₃COOH + H*. The layer is crowded, in that its weakest molecule gains 0.5 eV less than a lone one in r²SCAN+rVV10. Any one molecule's loss can relieve that, so a fast loss may only thin the layer.", "r²SCAN+rVV10": 1.99, "rev-vdW-DF2": 1.92, "optB88-vdW": 2.0, "HSE06-D3(BJ)": 2.0, "ωB97M-V": 2.23}, {"member": "bare TiN(100)", "note": "C₂F₃O₂* + H₂ → CF₃COOH + H*. A stretch of its way has no located saddle, and a higher one may lie there. In r²SCAN+rVV10 its products lie 1.49 eV above that top, which can matter more to its rate. Its cell is the wider one. The layer is crowded, in that its weakest molecule gains 0.4 eV less than a lone one in r²SCAN+rVV10. Any one molecule's loss can relieve that, so a fast loss may only thin the layer.", "r²SCAN+rVV10": 1.57, "rev-vdW-DF2": 1.62, "optB88-vdW": 1.66}, {"member": "bare W(110)", "note": "C₂F₃O* + H₂ → C₂HF₃O + H*. In r²SCAN+rVV10 its products lie 1.91 eV above that top, which can matter more to its rate. Its cell is the wider one. The layer is crowded, in that its weakest molecule gains 0.9 eV less than a lone one in r²SCAN+rVV10. Any one molecule's loss can relieve that, so a fast loss may only thin the layer. ", "r²SCAN+rVV10": 0.03, "rev-vdW-DF2": 0.06, "optB88-vdW": 0.09}, {"member": "methylated amorphous SiO₂ (a model of SiOCH), with 2.8 Si–CH₃ and 1.4 OH per nm²", "note": "C₂F₃O₂* + H₂ → CF₃COOH + H*.", "r²SCAN+rVV10": 1.81, "rev-vdW-DF2": 1.77, "optB88-vdW": 1.88, "HSE06-D3(BJ)": 1.85, "ωB97M-V": 2.03}]}, {"quantity": "the fastest reaction's effective free-energy barrier G at 250 °C and 10 Pa, in eV, such that its rate for a site is (kT/h) exp(−G/kT)", "methods_and_checks": ["Each member is the first loss from one small, full layer, of a molecule from its better-held half (or of the nearest pairs, for a disulfide). A molecule's going back as it came is left out of the losses by heat. Which sorts were searched depends on what lies near those molecules, such as a proton of the face's, so a difference between members may be their packings' doing. A lower path, or another reaction altogether, may exist. Plane-wave PAW DFT on slabs in the DFT code. Learned potentials proposed the structures, r²SCAN+rVV10 converged them, and any other method is a single point on those. Energies have no zero-point terms. The fastest of the searched reactions is taken for each member, by transition-state theory at 250 °C and 10 Pa, so its sort can change along the series. No rate can exceed the gas's collisions with a site. A star marks what is bound to the surface, and an amorphous face is one small patch, whose sites may not be typical. A product can fall back until its by-product leaves, or until a further step uses it up, which is assumed to take a second. An H atom that splits off an arriving molecule on a metal is assumed not to return. This method's transition states missed our check against measurements: r²SCAN+rVV10 put 18 of 19, mostly of small molecules on silicon and metals, lower against the gas than experiments do, and was off by 0.38 eV on average (76% of their mean size, or 3.7 decades in a rate at 250 °C), and rev-vdW-DF2 by 0.30 eV (59%). A second check judged r²SCAN+rVV10's mean errors by pass marks that we fixed beforehand. Its measurements are mostly of small molecules, and its desorptions mostly of weakly bound ones, near 200 K. The 55 free-energy barriers to desorption from metals were 22% off, mostly too high, which passes, but is no better than guessing one value for all (rev-vdW-DF2 was 30% off, mostly too low, and misses). Without Au and Ag r²SCAN+rVV10's error is 32%, which would miss. The 31 on bare oxides and graphite were 18% off, which passes (rev-vdW-DF2 was 29% off, and misses). The 20 prefactors of desorption were 1.5 decades off, mostly too high, which only just passes, but is no better than guessing one value for all. The 16 free-energy barriers to a first reaction on metals were 26% off, mostly too low, which misses (rev-vdW-DF2 was 26% off, mostly too low, and misses). The 14 free-energy barriers to a layer's decomposition on metals were 51% off, mostly too high, which misses, and is no better than guessing one value for all (rev-vdW-DF2 was 50% off, and misses). The worst was four times too high, in a perfect layer that left its fragments no free site, and 3 more layers gave no value. The 10 chances that a precursor reacts at a collision were 4.2 decades off, too high in 8, which misses, and is no better than guessing one value for all (rev-vdW-DF2 was 4.0 decades off, too high in 8, and misses). About half of those references are our estimates from the dose that saturates a face, whereas the calculation is for its best site. The 12 chances that H₂ or CH₄ reacts at a collision with a metal were 1.6 decades off, too high in 12, which passes (rev-vdW-DF2 was 1.0 decades off, too high in 10, and passes). The 43 full layers' densities were 27% off, which misses. On metals the outcome was right for 42 of 43 molecules that react on heating, and 18 of 27 that leave whole, which misses. Another 5 of its slowest cases hadn't ended. No rate was checked for a precursor of Mo, Ru or Hf, on a native oxide, or for any precursor on a layer. These are calculated steps on ideal slabs, and no forecast of whether or where a film grows, even where the methods agree. A rule that we built on such steps called 22 of 50 published cases of selective deposition rightly (44%), where always saying “no selectivity” gets 25."], "members": [{"member": "amorphous Al₂O₃ with 7.2 OH per nm²", "note": "C₂F₃O₂* + H₂ → CF₃COOH + H*. In r²SCAN+rVV10 its products lie 0.37 eV above that top, which can matter more to its rate. In r²SCAN+rVV10 that rate is 10^-15.4 s⁻¹. The layer is crowded, in that its weakest molecule gains 0.7 eV less than a lone one in r²SCAN+rVV10. Any one molecule's loss can relieve that, so a fast loss may only thin the layer.", "rev-vdW-DF2": 2.99, "optB88-vdW": 2.98, "HSE06-D3(BJ)": 2.97, "ωB97M-V": 3.02}, {"member": "amorphous SiO₂ with 4.1 OH per nm²", "note": "C₂F₃O₂* + H₂ → CF₃COOH + H*. In r²SCAN+rVV10 that rate is 10^-15.8 s⁻¹. The layer is crowded, in that its weakest molecule gains 0.3 eV less than a lone one in r²SCAN+rVV10. Any one molecule's loss can relieve that, so a fast loss may only thin the layer.", "r²SCAN+rVV10": 2.99, "rev-vdW-DF2": 2.93, "optB88-vdW": 3.03, "HSE06-D3(BJ)": 2.98, "ωB97M-V": 3.21}, {"member": "amorphous Si₃N₄ with 4.3 NH₂ and 4.3 NH per nm²", "note": "C₂F₃O₂* + H₂ → CF₃COOH + H*. In r²SCAN+rVV10 that rate is 10^-16.3 s⁻¹. The layer is crowded, in that its weakest molecule gains 0.5 eV less than a lone one in r²SCAN+rVV10. Any one molecule's loss can relieve that, so a fast loss may only thin the layer.", "r²SCAN+rVV10": 3.05, "rev-vdW-DF2": 2.97, "optB88-vdW": 3.01, "HSE06-D3(BJ)": 3.04, "ωB97M-V": 3.26}, {"member": "bare TiN(100)", "note": "C₂F₃O₂* + H₂ → CF₃COOH + H*. A stretch of its way has no located saddle, and a higher one may lie there. In r²SCAN+rVV10 its products lie 1.49 eV above that top, which can matter more to its rate. In r²SCAN+rVV10 that rate is 10^-20.6 s⁻¹. Its cell is the wider one. The layer is crowded, in that its weakest molecule gains 0.4 eV less than a lone one in r²SCAN+rVV10. Any one molecule's loss can relieve that, so a fast loss may only thin the layer.", "r²SCAN+rVV10": 3.49, "rev-vdW-DF2": 3.11, "optB88-vdW": 3.4}, {"member": "bare W(110)", "note": "C₂F₃O* + H₂ → C₂HF₃O + H*. In r²SCAN+rVV10 its products lie 1.91 eV above that top, which can matter more to its rate. In r²SCAN+rVV10 that rate is 10^-11.5 s⁻¹. Its cell is the wider one. The layer is crowded, in that its weakest molecule gains 0.9 eV less than a lone one in r²SCAN+rVV10. Any one molecule's loss can relieve that, so a fast loss may only thin the layer. ", "r²SCAN+rVV10": 2.55, "rev-vdW-DF2": 2.17, "optB88-vdW": 2.23}, {"member": "methylated amorphous SiO₂ (a model of SiOCH), with 2.8 Si–CH₃ and 1.4 OH per nm²", "note": "C₂F₃O₂* + H₂ → CF₃COOH + H*. In r²SCAN+rVV10 that rate is 10^-15.3 s⁻¹.", "r²SCAN+rVV10": 2.94, "rev-vdW-DF2": 2.88, "optB88-vdW": 2.94, "ωB97M-V": 3.14}]}]}